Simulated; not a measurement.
{"formula": "NaTiSe4", "space_group": "P2_1/c", "property": "electric field gradients and quadrupole couplings", "method": {"name": "r²SCAN", "program": "dft", "known_error": "In our tests on 74 crystals, 83 quadrupole couplings of various elements lay typically 10% from the measured ones, and within 25% four times in five, though small ones can be far off."}, "notes": ["The gradients are for atoms at rest. Vzz is the tensor's principal value of largest size. A coupling is the size of eQVzz/h, for the isotope's tabulated quadrupole moment Q (Stone, IAEA, INDC(NDS)-0833, 2021). A site's number counts its element's sites in the structure's order.", "The remaining notes are on the crystal's structure and ground state.", "The gap in r²SCAN is typically 20 to 30% too narrow, by our tests."], "structure": {"cell": {"a": 13.004, "b": 7.276, "c": 13.14, "beta": 106.33}, "sites": [["Na", "4e", 0.0378, 0.1661, 0.1177], ["Na", "4e", 0.403, 0.1817, 0.1299], ["Ti", "4e", 0.2317, 0.7244, 0.1155], ["Ti", "4e", 0.2809, 0.7, 0.3745], ["Se", "4e", 0.0484, 0.5864, 0.1046], ["Se", "4e", 0.1005, 0.6923, 0.7421], ["Se", "4e", 0.1765, 0.5173, 0.5004], ["Se", "4e", 0.2316, 0.0044, 0.4639], ["Se", "4e", 0.2527, 0.0838, 0.7542], ["Se", "4e", 0.377, 0.629, 0.7698], ["Se", "4e", 0.395, 0.6407, 0.0474], ["Se", "4e", 0.4082, 0.0761, 0.9014]], "relaxed_in": "r²SCAN", "starting_structure": "a measured one from the Crystallography Open Database"}, "values": {"sites": {"Na1": {"Vzz_1e21_V_per_m2": 0.26, "asymmetry": 0.62, "Vzz_axis": "at 64° to its shortest bond (to Se)", "isotope": "23Na", "quadrupole_coupling_size_MHz": 0.652, "highest_NQR_line_MHz": 0.346}, "Na2": {"Vzz_1e21_V_per_m2": 0.3, "asymmetry": 0.68, "Vzz_axis": "at 61° to its shortest bond (to Se)", "isotope": "23Na", "quadrupole_coupling_size_MHz": 0.747, "highest_NQR_line_MHz": 0.401}, "Ti1": {"Vzz_1e21_V_per_m2": -3.01, "asymmetry": 0.18, "isotope": "49Ti", "quadrupole_coupling_size_MHz": 18.0, "highest_NQR_line_MHz": 3.84}, "Ti2": {"Vzz_1e21_V_per_m2": 2.07, "asymmetry": 0.03, "isotope": "49Ti", "quadrupole_coupling_size_MHz": 12.3, "highest_NQR_line_MHz": 2.64}, "Se1": {"Vzz_1e21_V_per_m2": 49.1, "asymmetry": 0.32}, "Se2": {"Vzz_1e21_V_per_m2": 46.1, "asymmetry": 0.3}, "Se3": {"Vzz_1e21_V_per_m2": 9.33, "asymmetry": 0.12}, "Se4": {"Vzz_1e21_V_per_m2": 41.6, "asymmetry": 0.17}, "Se5": {"Vzz_1e21_V_per_m2": 48.2, "asymmetry": 0.29}, "Se6": {"Vzz_1e21_V_per_m2": 9.8, "asymmetry": 0.8}, "Se7": {"Vzz_1e21_V_per_m2": 47.9, "asymmetry": 0.14}, "Se8": {"Vzz_1e21_V_per_m2": 47.7, "asymmetry": 0.59}}}, "ground_state": {"method": "r²SCAN", "program": "dft", "energy_above_hull_meV_per_atom": 1, "magnetic_order": "none"}, "run_times": {"this_property": ["r²SCAN single point with electric field gradients (48 atoms, 36 k-points): 63 s on 16 vCPUs (Intel Xeon)."]}}